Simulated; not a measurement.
{"formula": "LaMg2Co", "space_group": "Cmcm", "property": "relaxed structure and formation energy", "method": {"name": "r²SCAN", "program": "dft", "known_error": "On alloys and other crystals with few anions or none in our tests, it missed measured formation enthalpies by 0.05 eV per atom and volumes by 1.5% on average. Its competing phases and elements may have used any of our builds. Put on one zero, their energies agreed within 0.13 meV per atom in nine of ten, but about one magnetic run in fifty ended in another state."}, "notes": ["A learned potential took the relaxation's first steps, and DFT finished it. No distortion of lower symmetry was looked for, except any that an order of spins or orbitals brings, so the crystal may be unstable against one.", "The hull is built from a list of measured and predicted phases of these elements, in the same method. Most of those were relaxed by a learned potential and then loosely by DFT, which in a few left the potential's cell as it was.", "In our tests the cohesive energies of 22 transition metals missed by 0.4 eV per atom on average, and a compound carries its elements' errors in proportion.", "The states at the Fermi level are averaged over about 0.1 eV.", "The formation energy is relative to double hcp La, hcp Mg and ferromagnetic fcc Co (lower in r²SCAN than its usual form).", "Our list of phases has no other structure of this formula, so none was compared.", "r²SCAN puts the magnetic metals Cr, Fe and Co too low in energy beside many of their compounds, so one that has been made can seem unstable, most of all where that element is among its competing phases. In our tests, the formation energies of CoSb, Co₂P, Zr₂Co, HfCo₂, FeGe, FeSi and Cr₃Si lay about 0.1 to 0.2 eV per atom above measured ones, but those of Pt's alloys with Cr or Fe (CrPt₃, FePt, FePt₃ and Fe₃Pt) lay about as far below."], "values": {"formation_energy_eV_per_atom": 0.008, "energy_above_hull_meV_per_atom": 121, "cohesive_energy_eV_per_atom": 3.01, "band_gap_eV": 0.0, "states_at_fermi_level_per_eV_per_atom": 0.74, "unenhanced_sommerfeld_coefficient_mJ_per_K2_per_mol_of_atoms": 1.74, "density_g_per_cm3": 4.57, "volume_Å3_per_atom": 22.39, "magnetic_order": "none", "dimensions_of_bonding": 3, "is_polar": false, "nearest_neighbours_Å": {"La–Co": 2.22, "Mg–Co": 2.78}, "neighbours": {"La": "1 Co at 2.22 Å, 10 Mg (2 at 3.37, 4 at 3.44 and 4 at 3.51 Å) and 2 La at 3.94 Å [2 more Co at 3.64 Å]", "Mg": "3 Co (2 at 2.78 and 1 at 2.79 Å), 4 Mg (2 at 2.99, 1 at 3.08 and 1 at 3.38 Å) and 5 La (1 at 3.37, 2 at 3.44 and 2 at 3.51 Å)", "Co": "1 La at 2.22 Å and 6 Mg (4 at 2.78 and 2 at 2.79 Å)"}, "lowest_mixture_of_other_formulas": [{"formula": "LaMg3", "space_group": "Fm-3m", "share_of_atoms": 0.667, "formation_energy_eV_per_atom": -0.152, "structure_is_from": "the Materials Project"}, {"formula": "LaCo3", "space_group": "R-3m", "share_of_atoms": 0.333, "formation_energy_eV_per_atom": -0.036, "structure_is_from": "Alexandria"}], "energy_above_that_mixture_meV_per_atom": 121}, "structure": {"cell": {"a": 4.613, "b": 10.056, "c": 7.723}, "sites": [["La", "4c", 0, 0.0386, 0.25], ["Mg", "8f", 0, 0.3363, 0.0508], ["Co", "4c", 0, 0.8182, 0.25]], "relaxed_in": "r²SCAN", "before_relaxation": {"source": "a guess, made by putting other elements into another crystal's structure, and relaxing or resizing it with learned potentials", "space_group": "Cmcm", "cell": {"a": 4.424, "b": 9.723, "c": 8.056}, "sites": [["La", "4c", 0, 0.0409, 0.25], ["Mg", "8f", 0, 0.336, 0.0534], ["Co", "4c", 0, 0.8041, 0.25]]}}, "notes_on_the_results": {"notes": ["No lower state came from starting with parallel or opposed spins. The first, coarse run had moments, which died in the relaxation."]}, "run_times": {"relaxation_and_ground_state": ["The learned potential PET-OMat, first guess at the structure, which DFT may not use (8 atoms): 7 s on 4 vCPUs (Intel Xeon).", "r²SCAN single point, 11 runs (8 atoms): from 9 s (240 k-points, light settings) to 26 s (240 k-points, spin-polarised, light settings) on 4 vCPUs, summing to 3.4 min.", "r²SCAN single point, 6 runs (16 atoms, spin-polarised, light settings): from 15 s (120 k-points) to 31 s (144 k-points) on 16 vCPUs (Intel Xeon), summing to 2.2 min.", "r²SCAN relaxation, 2 runs (8 atoms, 240 k-points, spin-polarised): 15 s (7 steps) and 23 s (8 steps) on 16 vCPUs.", "r²SCAN single point with band energies (8 atoms, 240 k-points, bands at 244 k-points): 9 s on 16 vCPUs (Intel Xeon).", "Together these used 62 vCPU-minutes."]}}